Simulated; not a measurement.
{"formula": "MgZr(PO4)2·4H2O", "space_group": "P-1", "property": "band gap", "method": {"name": "HSE06, without phonons or spin–orbit coupling, but for the values that name the coupling", "program": "dft"}, "notes": ["Coordinates of k are in the reciprocal axes of the conventional cell."], "structure": {"cell": {"a": 5.259, "b": 9.394, "c": 9.626, "alpha": 97.14, "beta": 92.09, "gamma": 90.56}, "sites": [["Mg", "1a", 0, 0, 0], ["Mg", "1e", 0.5, 0.5, 0], ["Zr", "2i", 0.2436, 0.7529, 0.5096], ["H", "2i", 0.0549, 0.5904, 0.1256], ["H", "2i", 0.0874, 0.7702, 0.8332], ["H", "2i", 0.1778, 0.7405, 0.986], ["H", "2i", 0.2236, 0.1436, 0.8038], ["H", "2i", 0.3029, 0.6605, 0.2007], ["H", "2i", 0.3402, 0.2428, 0.0386], ["H", "2i", 0.4488, 0.3172, 0.1829], ["H", "2i", 0.4402, 0.0558, 0.8689], ["P", "2i", 0.2306, 0.0483, 0.3194], ["P", "2i", 0.2752, 0.4414, 0.6778], ["O", "2i", 0.0161, 0.1578, 0.3481], ["O", "2i", 0.0345, 0.3776, 0.599], ["O", "2i", 0.1604, 0.8138, 0.9223], ["O", "2i", 0.1626, 0.9092, 0.3803], ["O", "2i", 0.2263, 0.6286, 0.1078], ["O", "2i", 0.244, 0.449, 0.8358], ["O", "2i", 0.2636, 0.0145, 0.1622], ["O", "2i", 0.2769, 0.1054, 0.8886], ["O", "2i", 0.3284, 0.5934, 0.6393], ["O", "2i", 0.3557, 0.3347, 0.0981], ["O", "2i", 0.4779, 0.1149, 0.3897], ["O", "2i", 0.502, 0.3428, 0.6378]], "relaxed_in": "r²SCAN", "starting_structure": "a measured one from the Crystallography Open Database"}, "values": {"band_gap_eV": 6.34, "gap_type": "direct", "valence_top_at": "Γ", "conduction_bottom_at": "Γ", "least_direct_gap_eV": 6.34, "band_gap_with_spin_orbit_eV": 6.33}, "ground_state": {"method": "r²SCAN", "program": "dft", "energy_above_hull_meV_per_atom": 0, "band_gap_eV": 5.15, "magnetic_order": "none"}, "notes_on_the_results": {"notes": ["The valence bands are as high at the zone-boundary point k = (0, 0.5, −0.5), to within 0.01 eV.", "The gap with spin–orbit coupling is HSE06's, less the 0.01 eV that the coupling takes from the gap in r²SCAN on this structure."], "on_the_method": {"known_error": "In our tests on 19 crystals other than halides to which it gave over 6 eV, HSE06 missed the measured gap, mostly an edge of absorption, by 0.65 eV on average, and was usually too narrow."}}, "run_times": {"this_property": ["HSE06 single point with band energies (48 atoms, 12 k-points, bands at 6 k-points): 41 s on 16 vCPUs (AMD EPYC).", "r²SCAN+SOC single point with band energies (48 atoms, 24 k-points, with a search for the band edges over many further k-points): 29 s on 16 vCPUs (AMD EPYC).", "Together these used 19 vCPU-minutes.", "Of these, the runs added for a study of the band edges with spin–orbit coupling (methods run: r²SCAN+SOC) used 7.7 vCPU-minutes.", "A calculation may also rest on runs that weren't added for it."]}}